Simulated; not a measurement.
{"formula": "C17H14O3", "space_group": "Cmc2_1", "property": "effective masses", "method": {"name": "r²SCAN+rVV10 without spin–orbit coupling or phonons, as the bare bands' conductivity masses, averaged over each edge's carriers at 300 K", "program": "The DFT code and BoltzTraP2 26.3.1"}, "notes": ["A carrier's mass is the harmonic mean over directions.", "The distance to the next band is the least at one k-point, among the states within 0.1 eV of the edge.", "A density-of-states mass gives the effective density of states at 300 K, and can lie under the conductivity mass where a band isn't parabolic.", "Values are capped at 50 mₑ. A heavier mass is only rough, and the interpolation's noise can make it far too light.", "Coordinates of k are in the reciprocal axes of the conventional cell.", "The remaining notes are on the crystal's structure and ground state.", "In a crystal of molecules, the gap in r²SCAN+rVV10 was typically 35 to 45% narrower than by G₀W₀ in our tests."], "values": {"electron_mass_mₑ": 4.8, "electron_masses_by_direction_mₑ": {"along a": 3.2, "along c": 6.0, "along b": 6.7}, "electron_density_of_states_mass_mₑ": 4.1, "effective_density_of_conduction_states_at_300_K_per_cm3": 2.1e+20, "conduction_bottom_at": "zone-boundary point k = (1, 0, 0)", "distance_to_the_next_conduction_band_eV": 0.11, "hole_mass_mₑ": 19, "hole_masses_by_direction_mₑ": {"along c": 7.0, "along b": "over 50", "along a": "over 50"}, "hole_density_of_states_mass_mₑ": 12, "effective_density_of_valence_states_at_300_K_per_cm3": 1e+21, "valence_top_at": "zone-boundary point k = (0.5, 0.5, 0)", "distance_to_the_next_valence_band_eV": 0.0}, "structure": {"cell": {"a": 29.46, "b": 5.97, "c": 6.826}, "sites": [["C", "4a", 0, 0.0192, 0], ["C", "8b", 0.0401, 0.3402, 0.419], ["C", "8b", 0.0423, 0.1214, 0.4911], ["C", "8b", 0.0786, 0.471, 0.3938], ["C", "8b", 0.0849, 0.0383, 0.5394], ["C", "8b", 0.1206, 0.385, 0.4434], ["C", "8b", 0.1243, 0.1666, 0.5157], ["C", "8b", 0.1691, 0.0642, 0.5588], ["C", "8b", 0.2097, 0.2161, 0.5681], ["H", "4a", 0, 0.1257, 0.1297], ["H", "4a", 0, 0.1375, 0.8766], ["H", "8b", 0.0751, 0.3619, 0.8339], ["H", "8b", 0.0884, 0.1308, 0.0954], ["H", "8b", 0.1503, 0.4896, 0.4251], ["H", "8b", 0.203, 0.3633, 0.6585], ["H", "8b", 0.2177, 0.2758, 0.4205], ["H", "8b", 0.2388, 0.1249, 0.6242], ["O", "4a", 0, 0.4392, 0.3653], ["O", "8b", 0.1729, 0.1382, 0.0831]], "relaxed_in": "r²SCAN+rVV10", "starting_structure": "a measured one from the Crystallography Open Database"}, "ground_state": {"method": "r²SCAN+rVV10", "program": "dft", "energy_above_hull_meV_per_atom": 186, "magnetic_order": "none"}, "notes_on_the_results": {"notes": ["Holes, whose edge lies at the zone-boundary point k = (0.5, 0.5, 0): 7.01 mₑ along c, 72 along b and 280 along a, with a harmonic mean of 18.7. Their density-of-states mass, with all bands and valleys, is 11.8 mₑ. At the edge's own wavevector, the next band lies 0.28 eV lower. Among the states within 0.1 eV of the edge, that vertical distance falls to zero.", "The remaining notes are on the crystal's structure and ground state.", "Its volume ends 8% smaller than in the measured structure from which it began. The calculation leaves out thermal and zero-point expansion."], "on_the_method": {"known_error": "We have no test on crystals of molecules or on bands as narrow as its electrons' and holes', whose masses depend strongly on the functional, and whose real carriers often hop as small polarons."}}, "run_times": {"this_property": ["r²SCAN+rVV10 single point with band energies, 6 runs (68 atoms, 20 k-points): from 11 s (bands at 1 k-point) to 2.1 min (bands at 320 k-points) on 16 vCPUs (AMD EPYC), summing to 6.6 min.", "BoltzTraP2, band interpolation and Boltzmann transport (68 atoms, 10 bands, 222 irreducible k-points): 6 s on 4 vCPUs (Intel Xeon).", "Together these used 1.8 vCPU-hours."]}}